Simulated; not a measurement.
{"formula": "ICl5", "space_group": "Pm", "property": "relaxed structure and formation energy", "method": {"name": "r²SCAN+rVV10", "program": "dft", "known_error": "On crystals of molecules or chains in our tests, it missed measured formation enthalpies by 0.07 eV per atom and volumes by 3% on average. Its competing phases and elements may have used any of our builds. Put on one zero, their energies agreed within 0.13 meV per atom in nine of ten, but about one magnetic run in fifty ended in another state."}, "notes": ["The values with spin–orbit coupling rest on a further run, with no atom moved. All the others leave it out.", "The hull is built from a list of measured and predicted phases of these elements, in the same method. Most of those were relaxed by a learned potential and then loosely by DFT, which in a few left the potential's cell as it was.", "The states at the Fermi level are averaged over about 0.1 eV.", "A label such as Cl1 counts that element's sites, in the structure's order.", "The formation energy is relative to solid I₂ and Cl₂ molecules.", "Our list of phases has no other structure of this formula, so none was compared."], "caution": "Some of these results are doubtful; see the notes after them.", "structure": {"cell": {"a": 4.783, "b": 5.113, "c": 7.735, "beta": 93.54}, "sites": [["I", "1a", 0, 0, 0], ["Cl", "1a", 0.3624, 0, 0.2399], ["Cl", "1a", 0.6213, 0, 0.7709], ["Cl", "1b", 0.1588, 0.5, 0.5831], ["Cl", "1b", 0.7664, 0.5, 0.4785], ["Cl", "1b", 0.9209, 0.5, 0.0445]], "relaxed_in": "r²SCAN+rVV10", "before_relaxation": {"source": "a calculated one from the Alexandria database", "space_group": "Pm", "cell": {"a": 4.799, "b": 5.241, "c": 9.306, "beta": 91.78}, "sites": [["I", "1a", 0, 0, 0], ["Cl", "1a", 0.3543, 0, 0.1974], ["Cl", "1a", 0.6417, 0, 0.8039], ["Cl", "1b", 0.179, 0.5, 0.5496], ["Cl", "1b", 0.7825, 0.5, 0.4732], ["Cl", "1b", 0.9431, 0.5, 0.0272]]}}, "values": {"formation_energy_eV_per_atom": -0.204, "energy_above_hull_meV_per_atom": 102, "cohesive_energy_eV_per_atom": 1.54, "band_gap_eV": 0.0, "states_at_fermi_level_per_eV_per_atom": 0.29, "unenhanced_sommerfeld_coefficient_mJ_per_K2_per_mol_of_atoms": 0.68, "density_g_per_cm3": 2.67, "volume_Å3_per_atom": 31.47, "magnetic_order": "none", "formation_energy_with_spin_orbit_eV_per_atom": -0.206, "band_gap_with_spin_orbit_eV": 0.0, "states_at_fermi_level_with_spin_orbit_per_eV_per_atom": 0.33, "dimensions_of_bonding": 1, "is_polar": true, "nearest_neighbours_Å": {"Cl–Cl": 2.0, "I–Cl": 2.45}, "neighbours": {"I": "4 Cl (1 at 2.45, 1 at 2.46 and 2 at 2.61 Å) [ICl₄ square]", "Cl1": "1 I at 2.46 Å", "Cl2": "1 I at 2.45 Å", "Cl3": "1 Cl at 2.00 Å", "Cl4": "1 Cl at 2.00 Å", "Cl5": "2 I at 2.61 Å (157° apart)"}, "lowest_mixture_of_other_formulas": [{"formula": "ICl3", "space_group": "P-1", "share_of_atoms": 0.667, "formation_energy_eV_per_atom": -0.355, "structure_is_from": "the Materials Project"}, {"formula": "Cl2", "space_group": "Cmce", "share_of_atoms": 0.333, "formation_energy_eV_per_atom": -0.207, "structure_is_from": "the Materials Project"}], "energy_above_that_mixture_meV_per_atom": 102}, "notes_on_the_results": {"notes": ["DFT reaches this structure both by itself and after a learned potential has taken the relaxation's first steps. No distortion of lower symmetry was looked for, except any that an order of spins or orbitals brings, so the crystal may be unstable against one.", "Through its 4 Cl, I shares corners with 2 I (I–Cl–I 157°).", "The strongest bonds, judged by their lengths, form chains and separate Cl₂ groups, and the shortest contact between those is Cl–Cl at 3.06 Å. That joins two of one kind of part, and not parts of different kinds.", "No moments survive from a start with parallel spins.", "It has no gap, as the valence and conduction bands overlap, by at least 0.39 eV.", "With spin–orbit coupling it has no gap, as the valence and conduction bands overlap by at least 0.21 eV. Without it there is none, as they overlap by at least 0.39 eV. The two overlaps come from different k-points, so a change in them needn't all be the coupling's.", "In our runs, under 1% of the halogen-rich crystals that began from a measured structure were metals without moments. So the real crystal may distort, split its valences or take moments, and have a gap, though HSE06 seldom opened one in such a metal's own structure."]}, "run_times": {"relaxation_and_ground_state": ["The learned potential PET-MAD, first guess at the structure, which DFT may not use (6 atoms): 15 s on 4 vCPUs (AMD EPYC).", "r²SCAN+rVV10 single point, 4 runs (6 atoms): from 7 s (96 k-points, light settings) to 19 s (48 k-points, spin-polarised) on 4 vCPUs, summing to 56 s.", "r²SCAN+rVV10 relaxation, 4 runs (6 atoms): from 9 s (192 k-points, 9 steps) to 48 s (480 k-points, 8 steps) on 16 vCPUs, summing to 80 s.", "r²SCAN+rVV10 relaxation (6 atoms, 60 k-points, 8 steps): 16 s on 4 vCPUs (AMD EPYC).", "r²SCAN+rVV10 single point with band energies, 2 runs (6 atoms, 252 k-points): 17 s (bands at 334 k-points) and 45 s (bands at 1,121 k-points) on 16 vCPUs (Intel Xeon).", "r²SCAN+rVV10 single point with band energies (6 atoms, 252 k-points, bands at 27 k-points): 27 s on 4 vCPUs (Intel Xeon).", "r²SCAN+rVV10 single point with density of states (6 atoms, 96 k-points, 768-point k-mesh for the density of states): 10 s on 16 vCPUs (Intel Xeon).", "r²SCAN+rVV10+SOC single point with density of states (6 atoms, 96 k-points, 768-point k-mesh for the density of states): 52 s on 16 vCPUs (Intel Xeon).", "r²SCAN+rVV10+SOC single point with band energies (6 atoms, 96 k-points, bands at 15 k-points): 16 s on 16 vCPUs (Intel Xeon).", "Together these used 66 vCPU-minutes."]}}